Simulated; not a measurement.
{"material": "amorphous SiO₂/largely crystalline HfO₂ with an oxide layer of Th", "family": "dipole layers between amorphous silica and largely crystalline hafnia", "design": {"dopant": "Th", "codopant": null, "share": 50}, "added_cations_1e14_per_cm2": {"Th": 7.26}, "method": "Learned potentials made this structure. NEP89 quenched the two films, and PET-MAD relaxed them, and then, with every mass set to 25 u, melted the middle of the stack at 5000 K, held it at 3200 K for 4.5 ps, cooled it to 1400 K in 9 ps and then to 100 K, and relaxed it. r²SCAN at 500 eV (PAW, Γ point, dipole correction) then relaxed it for up to 12 steps, towards 0.12 eV/Å. Atoms tagged 0 stayed where the potentials put them, and those tagged 2 moved as one body. The undoped stacks' and crystalline oxides' values were calculated beforehand in the DFT code, with the same PAW files. A threshold shift is the vacuum step of a blank, which is the same stack with a layer of HfO₂, less this stack's.", "check_against_measurements": "This method missed its check: for six elements, differences between mean shifts were 0.32 V off, where 0.25 was allowed and predicting no change gives 0.44. That supports a large change's direction, and not its size. The other quantities are unchecked. No measured shift was compared for Th.", "limits": "There is no silicon channel, gate metal or fixed charge, and the layer was put at the interface by hand. The potentials have no explicit long-range electrostatics. PET-MAD's energies favour large dipoles more than r²SCAN's do, so it probably exaggerates differences between layers. The slab's free faces can set its gap. The melt's height is fixed by an assumed volume for each oxide, which the added thickness mostly repeats.", "note": "This is one small glass. Its step scatters from glass to glass by 0.6 to 1.2 V, depending on the layer, so only the mean of many is a prediction. A state's shares are as the DFT code divides it among the atoms, and another division would give other shares.", "zero_of_the_shifts": "The blank only adds HfO₂ to HfO₂, which should shift nothing, yet its vacuum step lies 0.26 ± 0.05 V from that of the stack with no layer, for an unknown cause. So the zero of these shifts is unsure by about that much, and those from the blank were mostly more negative than the measured ones.", "threshold_shift_of_all_cells_V": {"mean": -0.469, "standard_error": 0.066, "cells": 127, "mean_from_the_stack_with_no_layer": -0.197}, "r2SCAN": {"vacuum_step_hafnia_less_silica_eV": -0.498, "slab_gap_eV": 3.827, "highest_filled_state_shares": {"Si": 0.0, "O": 0.96, "Hf": 0.04, "Th": 0.0}, "lowest_empty_state_shares": {"Si": 0.02, "O": 0.36, "Hf": 0.37, "Th": 0.25}, "threshold_shift_V": -1.523, "largest_force_left_eV_per_angstrom": 0.086, "dopants": {"Th": {"effective_coordination_number": 6.02, "oxygen_bond_angstrom": 2.371, "share_of_its_oxygens_on_Si": 0.29, "share_of_its_oxygens_on_Hf": 0.69}}, "Si_O_Si_bridges": 41, "oxygens_on_one_Si": 14, "O_O_bonds": 0}, "structure_from_the_learned_potentials": {"cell_angstrom": [10.5, 10.5, 29.0], "elements": "Si O O Si O O Si O O O O O O O O O O O Si Si O Si O O O O Si Si O O Si O O Si Si O Si O Si Si O O O O Si Si O O O O O O O Si Si O O O Si Si Si O O Si O O O Si O O O Si O Hf Hf O Hf O O O Hf O O Hf O O O O O O Hf Hf Hf O O O O Hf O Hf Hf O O Hf Hf O O Hf O Hf Hf O Hf O Hf O Hf O O O O O Hf O O Hf O O O Hf O O O O O O O O O O O Hf O Hf Th O O O O Th Th O O O O Th O O Th O Th O Th O O O O Th", "tags": "110110010111001001101111011001000100010100000111100100100011011010001010111222122112212221121211222211121221122221121111221122121121211221221112111111111111111111111111", "positions_angstrom": [[4.087, 9.303, 11.196], [3.018, 6.686, 9.565], [6.627, 9.704, 5.181], [1.79, 8.417, 12.966], [8.794, 5.584, 12.069], [6.718, 4.893, 7.374], [4.509, 2.993, 8.088], [5.865, 2.961, 8.97], [7.6, 8.615, 7.472], [0.492, 9.404, 13.197], [4.636, 5.963, 13.563], [6.7, 9.139, 10.133], [5.556, 5.339, 5.037], [1.045, 4.351, 5.698], [3.938, 9.692, 9.628], [8.348, 3.036, 8.038], [1.243, 9.675, 5.312], [7.682, 4.522, 9.957], [3.242, 3.627, 11.784], [0.204, 8.68, 6.088], [7.411, 6.584, 14.42], [6.73, 9.688, 11.68], [5.219, 10.352, 11.762], [0.47, 7.494, 9.772], [4.457, 6.346, 7.157], [1.712, 7.051, 11.957], [4.786, 6.205, 11.95], [7.862, 9.688, 6.257], [9.864, 2.401, 6.001], [2.475, 2.879, 10.569], [4.021, 10.445, 8.197], [7.293, 3.114, 5.589], [2.915, 6.08, 5.064], [1.084, 3.382, 9.713], [3.371, 5.82, 8.22], [4.822, 3.277, 6.508], [7.117, 3.914, 8.618], [9.118, 9.354, 9.576], [1.555, 5.878, 5.954], [7.823, 5.855, 10.821], [3.652, 4.265, 8.637], [3.831, 10.454, 5.077], [1.917, 5.953, 7.535], [3.85, 1.557, 8.287], [6.113, 4.17, 6.036], [3.963, 0.662, 16.058], [6.391, 5.859, 11.714], [2.287, 4.08, 13.055], [7.864, 0.334, 11.913], [1.891, 1.73, 5.93], [5.171, 9.845, 7.216], [10.452, 2.52, 10.466], [8.015, 0.734, 6.746], [0.844, 2.901, 6.434], [1.583, 6.52, 10.397], [9.223, 9.119, 5.579], [2.683, 10.059, 7.362], [0.941, 3.118, 8.048], [0.199, 9.005, 9.284], [7.805, 8.521, 9.117], [2.395, 0.167, 5.875], [3.942, 5.017, 11.248], [2.798, 9.44, 12.134], [8.362, 2.306, 6.567], [0.908, 10.142, 10.145], [4.749, 7.971, 5.158], [0.517, 7.113, 5.696], [4.431, 6.442, 5.543], [7.961, 7.005, 9.699], [0.293, 8.938, 7.695], [1.063, 4.979, 10.157], [5.069, 9.499, 5.616], [6.048, 9.074, 18.54], [5.398, 2.371, 19.581], [0.105, 9.236, 19.292], [3.688, 9.242, 22.143], [4.805, 7.493, 22.432], [6.17, 0.49, 23.904], [5.505, 3.682, 17.907], [3.686, 5.747, 22.144], [4.803, 0.492, 22.43], [0.254, 1.81, 13.634], [3.797, 2.36, 15.88], [7.469, 9.236, 23.533], [3.688, 2.244, 22.142], [4.418, 6.833, 16.347], [8.938, 5.739, 22.144], [6.214, 2.236, 21.946], [8.613, 0.486, 23.955], [10.122, 7.47, 20.237], [7.476, 4.815, 13.507], [2.22, 9.24, 23.537], [2.403, 3.304, 17.37], [3.364, 3.994, 23.956], [7.299, 1.676, 19.104], [9.78, 3.964, 20.337], [8.613, 3.984, 23.954], [4.802, 3.995, 22.43], [8.618, 7.488, 23.961], [7.465, 2.235, 23.53], [8.677, 6.578, 16.125], [4.433, 0.249, 17.562], [7.405, 6.561, 19.61], [2.217, 2.242, 23.532], [9.222, 5.734, 19.508], [0.921, 3.993, 23.906], [8.939, 9.236, 22.143], [4.032, 9.425, 19.113], [4.961, 4.125, 20.329], [10.057, 7.488, 22.435], [10.053, 3.987, 22.431], [0.968, 9.231, 21.953], [7.468, 5.737, 23.533], [9.52, 1.011, 17.541], [7.027, 8.43, 20.106], [3.369, 7.495, 23.963], [1.886, 1.575, 20.105], [2.464, 4.69, 15.594], [8.59, 3.912, 18.131], [6.919, 1.878, 16.175], [6.216, 9.234, 21.949], [6.176, 7.488, 23.906], [7.138, 3.81, 16.749], [3.373, 2.35, 18.944], [6.171, 3.991, 23.904], [2.217, 5.743, 23.536], [0.926, 2.61, 18.736], [0.964, 2.236, 21.948], [7.668, 8.37, 16.23], [4.019, 4.033, 14.448], [6.215, 5.738, 21.948], [6.925, 5.82, 17.009], [0.966, 5.736, 21.95], [10.329, 0.68, 20.237], [2.792, 5.109, 18.084], [3.363, 0.494, 23.954], [8.937, 2.235, 22.14], [5.13, 10.472, 15.099], [0.926, 7.487, 23.911], [0.922, 0.492, 23.905], [8.556, 9.387, 19.157], [9.287, 2.296, 19.141], [9.868, 6.326, 17.763], [10.053, 0.487, 22.431], [0.27, 0.409, 15.53], [6.732, 8.783, 13.014], [4.961, 7.722, 20.265], [0.474, 8.958, 17.369], [4.716, 0.53, 20.33], [1.987, 7.025, 16.509], [7.511, 10.452, 17.264], [0.077, 6.245, 15.225], [2.46, 0.142, 15.789], [4.381, 2.906, 12.738], [8.622, 4.504, 15.257], [4.916, 5.917, 18.608], [8.546, 0.275, 14.956], [6.016, 3.918, 14.758], [6.843, 1.346, 13.95], [2.098, 10.196, 19.485], [5.717, 7.921, 14.91], [8.054, 2.937, 13.129], [0.39, 4.092, 14.421], [3.116, 7.846, 18.337], [0.836, 2.73, 16.106], [4.581, 7.735, 11.469], [2.393, 7.938, 14.405], [10.206, 0.713, 11.72]]}, "structure_after_r2SCAN": {"cell_angstrom": [10.5, 10.5, 29.0], "elements": "Si O O Si O O Si O O O O O O O O O O O Si Si O Si O O O O Si Si O O Si O O Si Si O Si O Si Si O O O O Si Si O O O O O O O Si Si O O O Si Si Si O O Si O O O Si O O O Si O Hf Hf O Hf O O O Hf O O Hf O O O O O O Hf Hf Hf O O O O Hf O Hf Hf O O Hf Hf O O Hf O Hf Hf O Hf O Hf O Hf O O O O O Hf O O Hf O O O Hf O O O O O O O O O O O Hf O Hf Th O O O O Th Th O O O O Th O O Th O Th O Th O O O O Th", "tags": "110110010111001001101111011001000100010100000111100100100011011010001010111222122112212221121211222211121221122221121111221122121121211221221112111111111111111111111111", "positions_angstrom": [[4.116, 9.333, 11.143], [3.034, 6.71, 9.546], [6.627, 9.704, 5.181], [1.819, 8.47, 12.891], [9.013, 5.684, 11.858], [6.718, 4.893, 7.374], [4.509, 2.993, 8.088], [5.864, 2.962, 8.97], [7.6, 8.615, 7.472], [0.512, 9.438, 13.099], [4.752, 6.093, 13.416], [6.705, 9.15, 10.043], [5.556, 5.339, 5.037], [1.045, 4.351, 5.698], [3.928, 9.669, 9.582], [8.348, 3.036, 8.038], [1.243, 9.675, 5.312], [7.69, 4.538, 9.94], [3.466, 3.655, 11.611], [0.204, 8.68, 6.088], [7.649, 6.729, 14.144], [6.742, 9.781, 11.551], [5.228, 10.421, 11.649], [0.488, 7.527, 9.77], [4.457, 6.346, 7.157], [1.743, 7.074, 11.935], [4.944, 6.28, 11.816], [7.862, 9.688, 6.257], [9.864, 2.401, 6.001], [2.584, 2.904, 10.478], [4.021, 10.445, 8.197], [7.293, 3.114, 5.589], [2.915, 6.08, 5.064], [1.156, 3.407, 9.697], [3.371, 5.82, 8.22], [4.822, 3.277, 6.508], [7.117, 3.914, 8.618], [9.143, 9.395, 9.573], [1.555, 5.878, 5.954], [7.96, 5.922, 10.688], [3.652, 4.265, 8.637], [3.831, 10.454, 5.077], [1.917, 5.953, 7.535], [3.85, 1.557, 8.287], [6.113, 4.17, 6.036], [4.17, 0.853, 15.842], [6.564, 6.026, 11.613], [2.522, 4.175, 12.851], [7.815, 0.489, 11.695], [1.891, 1.73, 5.93], [5.171, 9.845, 7.216], [10.519, 2.586, 10.459], [8.015, 0.734, 6.746], [0.844, 2.901, 6.434], [1.606, 6.552, 10.38], [9.223, 9.119, 5.579], [2.683, 10.059, 7.362], [0.941, 3.118, 8.048], [0.224, 9.04, 9.282], [7.848, 8.554, 9.082], [2.395, 0.167, 5.875], [4.204, 5.038, 11.082], [2.825, 9.474, 12.058], [8.362, 2.306, 6.567], [0.94, 10.196, 10.099], [4.749, 7.971, 5.158], [0.517, 7.113, 5.696], [4.431, 6.442, 5.543], [8.066, 7.016, 9.529], [0.293, 8.938, 7.695], [1.124, 5.003, 10.145], [5.069, 9.499, 5.616], [6.182, 9.17, 18.133], [5.523, 2.559, 19.206], [0.234, 9.482, 18.973], [3.846, 9.473, 21.783], [4.963, 7.724, 22.071], [6.328, 0.721, 23.544], [5.603, 3.909, 17.552], [3.844, 5.978, 21.783], [4.961, 0.723, 22.069], [0.526, 1.879, 13.407], [3.987, 2.525, 15.599], [7.627, 9.467, 23.172], [3.846, 2.475, 21.781], [4.518, 6.848, 16.129], [9.096, 5.97, 21.783], [6.372, 2.467, 21.585], [8.771, 0.717, 23.594], [10.29, 7.706, 19.877], [7.716, 4.928, 13.311], [2.378, 9.471, 23.176], [2.507, 3.49, 17.078], [3.522, 4.225, 23.595], [7.433, 1.898, 18.747], [9.972, 4.178, 19.999], [8.771, 4.216, 23.593], [4.961, 4.226, 22.069], [8.776, 7.719, 23.6], [7.623, 2.466, 23.17], [8.91, 6.756, 15.812], [4.712, 0.567, 17.355], [7.602, 6.778, 19.246], [2.375, 2.473, 23.171], [9.413, 5.936, 19.183], [1.079, 4.224, 23.545], [9.098, 9.467, 21.782], [4.188, 9.624, 18.805], [5.112, 4.315, 19.974], [10.215, 7.719, 22.075], [10.211, 4.218, 22.07], [1.126, 9.462, 21.592], [7.626, 5.968, 23.172], [9.668, 1.178, 17.265], [7.174, 8.618, 19.744], [3.527, 7.726, 23.602], [2.023, 1.788, 19.771], [2.564, 4.815, 15.332], [8.706, 4.164, 17.874], [7.072, 2.094, 15.894], [6.374, 9.465, 21.588], [6.334, 7.719, 23.545], [7.282, 4.024, 16.472], [3.492, 2.559, 18.624], [6.329, 4.222, 23.543], [2.375, 5.974, 23.175], [1.046, 2.812, 18.417], [1.122, 2.467, 21.587], [7.918, 8.551, 15.947], [4.165, 4.19, 14.243], [6.373, 5.969, 21.587], [7.064, 6.042, 16.648], [1.124, 5.967, 21.589], [10.467, 0.91, 19.914], [2.857, 5.289, 17.835], [3.522, 0.725, 23.594], [9.095, 2.466, 21.779], [5.338, 10.609, 14.921], [1.084, 7.718, 23.55], [1.08, 0.723, 23.545], [8.673, 9.63, 18.853], [9.419, 2.509, 18.829], [10.144, 6.463, 17.441], [10.212, 0.718, 22.07], [0.451, 0.527, 15.332], [6.814, 8.883, 12.866], [5.106, 7.955, 19.932], [0.571, 9.142, 17.053], [4.87, 0.736, 19.992], [2.039, 7.123, 16.325], [7.638, 10.647, 16.948], [0.23, 6.389, 14.874], [2.677, 0.299, 15.642], [4.595, 2.938, 12.566], [8.822, 4.648, 15.047], [5.027, 6.102, 18.308], [8.704, 0.504, 14.637], [6.207, 4.067, 14.443], [6.924, 1.565, 13.701], [2.234, 10.424, 19.115], [5.923, 7.962, 14.799], [8.352, 3.059, 12.94], [0.533, 4.161, 14.105], [3.259, 8.08, 18.016], [0.96, 2.854, 15.82], [4.643, 7.787, 11.348], [2.485, 8.072, 14.307], [10.191, 0.765, 11.665]]}, "run_times": ["melt and quench of 2 cells with the learned potential PET-MAD, 64 runs (168 atoms): 2,776 to 5,001 s each on 4 vCPUs (AMD EPYC, Intel Xeon).", "r²SCAN relaxation, 127 runs (168 atoms): 162 to 802 s each on 16 vCPUs (AMD EPYC, Intel Xeon).", "HSE06 single point, 4 runs (168 atoms): 509 to 933 s each on 16 vCPUs (AMD EPYC, Intel Xeon)."]}